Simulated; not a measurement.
{"formula": "MnNi5Zn4", "space_group": "P4/mmm", "property": "magnetic moments under pressure", "method": {"name": "r²SCAN, from cells of slightly less and more volume with the shape and atoms relaxed, at 0 K", "program": "dft", "known_error": "In our tests of r²SCAN on three strongly magnetic metals, the net moment's fall with pressure was within 12% of the measured one in two of them, but three times too small in YFe₂, and in 29 crystals whose d ln m/d ln V was 1 or more, another meta-GGA found no magnetic order in half, and typically differed by a factor of two in the rest."}, "notes": ["The remaining notes are on the crystal's structure and ground state.", "r²SCAN can give a metal moments that are too large, or that the real one lacks, and can choose the wrong order."], "caution": "The crystal's structure or ground state is in some doubt; see the notes after the results.", "structure": {"cell": {"a": 2.874, "c": 14.209}, "sites": [["Mn", "1a", 0, 0, 0], ["Ni", "1d", 0.5, 0.5, 0.5], ["Ni", "2h", 0.5, 0.5, 0.1019], ["Ni", "2h", 0.5, 0.5, 0.3022], ["Zn", "2g", 0, 0, 0.2025], ["Zn", "2g", 0, 0, 0.401]], "relaxed_in": "r²SCAN", "starting_structure": "a calculated one from the Alexandria database"}, "values": {"log_moment_slope_with_log_volume": 0.66, "hydrostatic_bulk_modulus_GPa": 164}, "ground_state": {"method": "r²SCAN", "program": "dft", "energy_above_hull_meV_per_atom": 16, "magnetic_order": "ferromagnetic", "kind_of_order_is_decided_in_this_method": false}, "notes_on_the_results": {"notes": ["With 2% less and more volume (steps of 0.02 in ln V), and the shape and atoms relaxed, in the same magnetic order, the pressure changes by +3.44 and −3.13 GPa, which is a bulk modulus of 164 GPa. Each 1% of volume changes a by 0.33% and c by 0.34%.", "The integral of the spin density's size, which is 0.63 μB per atom, changes by −1.36% when squeezed and by +1.29% when stretched, so d ln m/d ln V is 0.66. The net moment changes by −0.061 and +0.055 μB per formula unit.", "The remaining notes are on the crystal's structure and ground state.", "The magnetic order is undecided, since the lowest states are too close to rank with confidence."]}, "run_times": {"this_property": ["r²SCAN relaxation in a fixed cell, 7 runs (10 atoms, 864 k-points, spin-polarised): from 14 s (1 step) to 26 s (3 steps) on 16 vCPUs, summing to 2.1 min."]}}